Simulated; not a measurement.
{"formula": "K2UTiS6", "space_group": "Cm", "property": "Bader charges", "method": {"name": "r²SCAN, with Bader's analysis of the density", "program": "our DFT code", "known_error": "In our tests on over 100 crystals, our DFT code's and VASP's mean charges of an element differed by 0.01 e in the median, and by about 0.3 e at most, in perchlorates, where our DFT code's match a calculation with all the electrons."}, "notes": ["A Bader charge is not an oxidation state: in a salt it's usually smaller, and in an alloy it also counts how the atoms share the space.", "Our own script averages the atoms' charges, and gives any maximum of the density on a bond between two like atoms of a non-metal or metalloid to those atoms.", "The values leave out spin–orbit coupling.", "The remaining notes are on the crystal's structure and ground state.", "The ground state's two gaps alone don't show whether spin–orbit coupling has inverted the bands.", "With spin–orbit coupling a gap in r²SCAN is usually too narrow, unless the bands are inverted, so it needn't be nearer the real one than the gap without."], "caution": "The crystal's structure or ground state is in some doubt; see the notes after the results.", "structure": {"cell": {"a": 9.894, "b": 9.898, "c": 7.001, "beta": 134.83}, "sites": [["K", "4b", 0, 0.2494, 0], ["U", "2a", 0.4872, 0, 0.4828], ["Ti", "2a", 0.9734, 0, 0.4713], ["S", "2a", 0.227, 0, 0.4644], ["S", "2a", 0.2639, 0, 0.9862], ["S", "2a", 0.7357, 0, 0.0157], ["S", "2a", 0.7808, 0, 0.549], ["S", "4b", 0.0112, 0.2463, 0.511]], "relaxed_in": "r²SCAN", "starting_structure": "a calculated one from the Alexandria database"}, "values": {"mean_charges_e": {"K": 0.85, "U": 2.16, "Ti": 1.87, "S": -0.96}, "mean_basin_volumes_Å3": {"K": 20.8, "U": 17.3, "Ti": 9.1, "S": 29.2}}, "ground_state": {"method": "r²SCAN", "program": "our DFT code", "energy_above_hull_meV_per_atom": 93, "magnetic_order": "none"}, "notes_on_the_results": {"notes": ["The remaining notes are on the crystal's structure and ground state.", "In r²SCAN, a gap as narrow as this crystal's is often half the real one, or less."]}, "run_times": {"this_property": ["Our DFT code, r²SCAN single point with Bader charges (10 atoms, 180 k-points): 17 s on 4 vCPUs (AMD EPYC)."]}}